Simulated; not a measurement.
{"material": "amorphous SiO₂/largely crystalline HfO₂ with an oxide layer of 50% Ba and 50% W", "family": "dipole layers between amorphous silica and largely crystalline hafnia", "design": {"dopant": "Ba", "codopant": "W", "share": 50}, "added_cations_1e14_per_cm2": {"Ba": 3.63, "W": 3.63}, "method": "Learned potentials made this structure. NEP89 quenched the two films, and PET-MAD relaxed them, and then, with every mass set to 25 u, melted the middle of the stack at 5000 K, held it at 3200 K for 4.5 ps, cooled it to 1400 K in 9 ps and then to 100 K, and relaxed it. r²SCAN at 500 eV (PAW, Γ point, dipole correction) then relaxed it for up to 12 steps, towards 0.12 eV/Å. Atoms tagged 0 stayed where the potentials put them, and those tagged 2 moved as one body. The undoped stacks' and crystalline oxides' values were calculated beforehand in the DFT code, with the same PAW files. A threshold shift is the vacuum step of a blank, which is the same stack with a layer of HfO₂, less this stack's.", "check_against_measurements": "This method missed its check: for six elements, differences between mean shifts were 0.32 V off, where 0.25 was allowed and predicting no change gives 0.44. That supports a large change's direction, and not its size. The other quantities are unchecked. No measured shift was compared for Ba. No measured shift was compared for W.", "limits": "There is no silicon channel, gate metal or fixed charge, and the layer was put at the interface by hand. The potentials have no explicit long-range electrostatics. PET-MAD's energies favour large dipoles more than r²SCAN's do, so it probably exaggerates differences between layers. The slab's free faces can set its gap. The melt's height is fixed by an assumed volume for each oxide, which the added thickness mostly repeats.", "note": "This is one small glass. Its step scatters from glass to glass by 0.6 to 1.2 V, depending on the layer, so only the mean of many is a prediction. A state's shares are as the DFT code divides it among the atoms, and another division would give other shares.", "zero_of_the_shifts": "The blank only adds HfO₂ to HfO₂, which should shift nothing, yet its vacuum step lies 0.26 ± 0.05 V from that of the stack with no layer, for an unknown cause. So the zero of these shifts is unsure by about that much, and those from the blank were mostly more negative than the measured ones.", "threshold_shift_of_all_cells_V": {"mean": -0.804, "standard_error": 0.086, "cells": 128, "mean_from_the_stack_with_no_layer": -0.54}, "r2SCAN": {"vacuum_step_hafnia_less_silica_eV": -0.948, "slab_gap_eV": 2.867, "highest_filled_state_shares": {"O": 0.95, "Si": 0.04, "Hf": 0.0, "W": 0.0, "Ba": 0.01}, "lowest_empty_state_shares": {"O": 0.37, "Si": 0.02, "Hf": 0.03, "W": 0.58, "Ba": 0.01}, "threshold_shift_V": -0.641, "largest_force_left_eV_per_angstrom": 0.728, "dopants": {"Ba": {"effective_coordination_number": 5.36, "oxygen_bond_angstrom": 2.694, "share_of_its_oxygens_on_Si": 0.29, "share_of_its_oxygens_on_Hf": 0.43}, "W": {"effective_coordination_number": 4.22, "oxygen_bond_angstrom": 1.812, "share_of_its_oxygens_on_Si": 0.16, "share_of_its_oxygens_on_Hf": 0.47}}, "Si_O_Si_bridges": 46, "oxygens_on_one_Si": 4, "O_O_bonds": 0}, "structure_from_the_learned_potentials": {"cell_angstrom": [10.5, 10.5, 30.0], "elements": "O Si O O Si O O O O O O O Si Si O O Si Si O O Si O O O O O O Si Si O Si Si O Si Si Si O Si O O O Si Si O O O O O Si Si O O Si Si O O O O O O Si O O O O Si O O O O Si O O O O Hf O O Hf O O O O O O O Hf O O O O O O Hf O O O O Hf O O O Hf Hf O O Hf Hf O O O O O O O O Hf O Hf O Hf Hf O Hf O Hf O Hf O Hf Hf O Hf O O Hf O Hf Hf O O Hf O Hf O O W O W O Ba O O O O O O O Ba O O O O W O W Ba Ba", "tags": "111010100010011100000100100111111011000101011111000100100001010010110010122222112211112221212122112212111122211111121222122221212111212122211211111111111111111111111111", "positions_angstrom": [[3.739, 4.198, 12.971], [1.766, 6.586, 10.991], [10.315, 1.824, 10.898], [10.174, 3.996, 5.207], [6.177, 1.358, 11.78], [6.128, 1.006, 5.685], [5.714, 1.466, 10.217], [4.032, 7.667, 8.309], [0.287, 7.834, 7.523], [8.171, 8.088, 7.873], [5.69, 8.039, 12.024], [9.475, 1.37, 5.599], [5.433, 10.312, 6.58], [3.144, 4.167, 9.5], [9.579, 8.603, 9.899], [7.788, 1.072, 11.922], [9.619, 8.668, 8.273], [2.504, 10.096, 6.841], [2.319, 4.42, 5.586], [2.261, 8.677, 6.039], [0.765, 8.012, 5.979], [6.759, 6.891, 9.887], [1.303, 0.606, 6.468], [10.314, 9.224, 5.368], [8.224, 7.149, 11.935], [5.412, 8.695, 6.262], [7.575, 3.194, 5.509], [2.17, 4.664, 13.103], [4.598, 9.282, 11.954], [4.498, 4.126, 10.412], [6.641, 6.886, 11.487], [8.658, 2.009, 10.836], [10.394, 4.147, 9.727], [4.936, 7.294, 7.004], [5.024, 4.162, 11.948], [0.749, 3.145, 10.669], [6.409, 2.52, 7.812], [6.594, 1.3, 8.873], [6.242, 6.45, 7.452], [2.177, 2.9, 9.896], [8.523, 5.543, 8.431], [9.593, 7.816, 11.309], [10.264, 0.127, 6.252], [8.132, 1.375, 9.403], [2.32, 5.477, 9.969], [10.15, 8.924, 12.394], [6.084, 5.442, 12.095], [3.346, 9.048, 12.873], [9.132, 2.937, 5.916], [0.816, 5.0, 5.84], [6.099, 10.469, 8.062], [2.212, 7.972, 10.308], [6.217, 2.586, 6.186], [9.75, 4.507, 8.305], [2.227, 6.199, 12.51], [9.269, 3.171, 7.52], [0.504, 5.069, 7.438], [4.152, 6.164, 6.128], [0.719, 6.55, 5.275], [4.323, 9.424, 10.342], [3.755, 4.588, 6.359], [1.638, 4.479, 14.629], [2.544, 9.824, 8.433], [3.454, 4.271, 7.922], [0.142, 6.61, 11.144], [7.463, 6.754, 8.444], [5.8, 2.818, 12.436], [8.308, 3.497, 11.244], [3.888, 0.28, 6.439], [4.923, 3.544, 5.86], [3.296, 8.706, 9.341], [9.679, 10.195, 7.715], [9.255, 7.512, 21.098], [2.77, 2.364, 22.773], [0.045, 2.355, 22.967], [4.174, 7.605, 23.263], [2.803, 0.607, 24.724], [8.054, 0.607, 24.724], [10.336, 4.027, 19.141], [9.099, 5.731, 19.093], [0.038, 5.852, 22.972], [8.048, 4.106, 24.738], [3.97, 0.436, 16.647], [3.853, 4.224, 21.094], [8.564, 2.504, 15.53], [6.358, 1.376, 19.941], [9.421, 4.102, 23.263], [2.798, 4.104, 24.733], [0.364, 0.6, 24.782], [0.494, 4.483, 17.153], [2.762, 5.85, 22.776], [6.756, 7.552, 20.921], [8.012, 5.85, 22.777], [7.608, 5.683, 20.551], [8.021, 2.366, 22.777], [0.045, 9.35, 22.964], [5.373, 0.147, 12.454], [1.242, 0.085, 20.601], [1.512, 2.355, 24.355], [8.051, 7.603, 24.728], [6.533, 3.872, 20.791], [5.61, 7.61, 24.793], [5.346, 7.674, 19.381], [8.013, 9.149, 20.535], [0.458, 7.25, 17.409], [4.084, 7.66, 21.143], [4.174, 4.106, 23.262], [6.763, 2.358, 24.36], [5.291, 9.355, 22.971], [1.075, 10.264, 17.759], [8.437, 7.999, 16.756], [6.925, 3.297, 17.584], [3.786, 6.307, 18.948], [1.641, 7.781, 20.437], [1.102, 5.36, 19.881], [0.36, 7.603, 24.788], [0.022, 0.699, 19.239], [5.614, 0.606, 24.785], [9.426, 7.601, 23.26], [5.607, 4.106, 24.791], [10.08, 9.229, 16.91], [4.18, 0.608, 23.259], [2.799, 7.603, 24.73], [6.758, 5.855, 24.363], [5.296, 2.359, 22.97], [7.894, 2.385, 20.68], [5.288, 5.858, 22.976], [2.819, 9.489, 20.676], [2.769, 9.354, 22.774], [2.872, 5.986, 20.616], [10.494, 7.205, 19.497], [9.24, 4.005, 21.017], [1.511, 9.35, 24.355], [1.0, 2.414, 18.948], [8.021, 9.353, 22.775], [4.727, 2.486, 20.542], [0.357, 4.102, 24.789], [9.431, 0.602, 23.257], [6.761, 9.355, 24.357], [4.042, 0.665, 21.158], [9.578, 9.025, 19.065], [1.507, 5.85, 24.359], [1.018, 8.994, 15.241], [5.085, 0.409, 18.212], [8.908, 2.458, 18.876], [6.408, 5.978, 19.011], [0.099, 9.835, 13.94], [9.197, 10.019, 14.977], [7.93, 1.939, 17.06], [9.223, 0.528, 17.463], [8.574, 4.404, 13.502], [3.995, 9.362, 19.021], [6.926, 5.721, 15.52], [6.466, 8.398, 14.678], [1.119, 3.821, 12.133], [0.824, 0.899, 13.811], [4.209, 2.25, 18.677], [2.65, 6.436, 15.999], [4.907, 4.783, 17.269], [6.639, 0.713, 16.844], [6.612, 9.359, 19.122], [8.973, 0.548, 20.925], [10.295, 6.394, 14.859], [0.963, 5.899, 16.072], [5.477, 7.639, 17.134], [6.902, 7.423, 16.035], [1.989, 1.906, 16.484], [3.739, 8.806, 15.28]]}, "structure_after_r2SCAN": {"cell_angstrom": [10.5, 10.5, 30.0], "elements": "O Si O O Si O O O O O O O Si Si O O Si Si O O Si O O O O O O Si Si O Si Si O Si Si Si O Si O O O Si Si O O O O O Si Si O O Si Si O O O O O O Si O O O O Si O O O O Si O O O O Hf O O Hf O O O O O O O Hf O O O O O O Hf O O O O Hf O O O Hf Hf O O Hf Hf O O O O O O O O Hf O Hf O Hf Hf O Hf O Hf O Hf O Hf Hf O Hf O O Hf O Hf Hf O O Hf O Hf O O W O W O Ba O O O O O O O Ba O O O O W O W Ba Ba", "tags": "111010100010011100000100100111111011000101011111000100100001010010110010122222112211112221212122112212111122211111121222122221212111212122211211111111111111111111111111", "positions_angstrom": [[3.881, 4.263, 12.837], [1.733, 6.534, 10.895], [10.346, 1.772, 10.883], [10.174, 3.996, 5.207], [6.166, 1.312, 11.767], [6.128, 1.006, 5.685], [5.688, 1.403, 10.208], [4.032, 7.667, 8.309], [0.287, 7.834, 7.523], [8.171, 8.088, 7.873], [5.59, 8.002, 12.093], [9.475, 1.37, 5.599], [5.433, 10.312, 6.58], [3.194, 4.129, 9.49], [9.625, 8.641, 9.888], [7.759, 0.982, 11.876], [9.619, 8.668, 8.273], [2.504, 10.096, 6.841], [2.319, 4.42, 5.586], [2.261, 8.677, 6.039], [0.765, 8.012, 5.979], [6.787, 6.979, 9.901], [1.303, 0.606, 6.468], [10.314, 9.224, 5.368], [8.284, 7.347, 11.936], [5.412, 8.695, 6.262], [7.575, 3.194, 5.509], [2.317, 4.667, 12.955], [4.531, 9.271, 11.908], [4.596, 4.136, 10.326], [6.705, 6.963, 11.509], [8.675, 1.953, 10.856], [10.417, 4.092, 9.705], [4.936, 7.294, 7.004], [5.177, 4.176, 11.848], [0.796, 3.075, 10.612], [6.409, 2.52, 7.812], [6.594, 1.3, 8.873], [6.242, 6.45, 7.452], [2.238, 2.844, 9.858], [8.523, 5.543, 8.431], [9.732, 7.896, 11.313], [10.264, 0.127, 6.252], [8.13, 1.373, 9.4], [2.33, 5.426, 9.914], [10.657, 8.856, 12.248], [6.217, 5.464, 12.029], [3.167, 9.089, 12.77], [9.132, 2.937, 5.916], [0.816, 5.0, 5.84], [6.099, 10.469, 8.062], [2.17, 7.935, 10.239], [6.217, 2.586, 6.186], [9.75, 4.507, 8.305], [2.275, 6.205, 12.389], [9.269, 3.171, 7.52], [0.504, 5.069, 7.438], [4.152, 6.164, 6.128], [0.719, 6.55, 5.275], [4.287, 9.385, 10.325], [3.755, 4.588, 6.359], [1.845, 4.485, 14.474], [2.544, 9.824, 8.433], [3.454, 4.271, 7.922], [0.105, 6.541, 11.066], [7.463, 6.754, 8.444], [5.828, 2.786, 12.384], [8.361, 3.437, 11.288], [3.888, 0.28, 6.439], [4.923, 3.544, 5.86], [3.261, 8.679, 9.308], [9.679, 10.195, 7.715], [10.093, 7.785, 20.781], [3.599, 2.609, 22.43], [0.873, 2.601, 22.624], [5.003, 7.85, 22.92], [3.631, 0.852, 24.381], [8.883, 0.852, 24.381], [11.152, 4.266, 18.862], [9.914, 5.993, 18.812], [0.867, 6.097, 22.629], [8.877, 4.351, 24.395], [4.819, 0.654, 16.333], [4.684, 4.473, 20.744], [9.358, 2.685, 15.131], [7.187, 1.607, 19.612], [10.25, 4.348, 22.92], [3.627, 4.349, 24.39], [1.192, 0.846, 24.439], [1.095, 4.746, 16.908], [3.59, 6.095, 22.433], [7.605, 7.806, 20.576], [8.84, 6.095, 22.434], [8.432, 5.926, 20.232], [8.85, 2.611, 22.434], [0.874, 9.595, 22.621], [5.291, 0.116, 12.459], [2.081, 0.312, 20.223], [2.341, 2.6, 24.012], [8.88, 7.848, 24.385], [7.357, 4.097, 20.46], [6.438, 7.855, 24.45], [6.183, 7.915, 19.062], [8.862, 9.404, 20.181], [1.264, 7.49, 17.127], [4.934, 7.9, 20.8], [5.003, 4.352, 22.919], [7.592, 2.603, 24.017], [6.12, 9.6, 22.628], [1.923, 10.537, 17.39], [9.243, 8.328, 16.42], [7.841, 3.587, 17.216], [4.607, 6.566, 18.592], [2.485, 8.024, 20.108], [1.932, 5.605, 19.561], [1.188, 7.849, 24.445], [0.849, 0.938, 18.874], [6.443, 0.852, 24.442], [10.255, 7.846, 22.917], [6.436, 4.351, 24.448], [10.98, 9.473, 16.481], [5.009, 0.853, 22.916], [3.628, 7.848, 24.387], [7.587, 6.1, 24.02], [6.124, 2.604, 22.627], [8.722, 2.613, 20.341], [6.116, 6.103, 22.634], [3.655, 9.729, 20.332], [3.598, 9.599, 22.432], [3.7, 6.235, 20.266], [11.319, 7.467, 19.189], [10.052, 4.239, 20.704], [2.34, 9.596, 24.012], [1.827, 2.664, 18.609], [8.85, 9.599, 22.432], [5.558, 2.743, 20.215], [1.186, 4.347, 24.446], [10.26, 0.848, 22.914], [7.59, 9.6, 24.014], [4.88, 0.901, 20.805], [10.411, 9.289, 18.729], [2.336, 6.095, 24.016], [2.02, 9.024, 15.061], [5.932, 0.652, 17.912], [9.739, 2.679, 18.551], [7.214, 6.198, 18.706], [1.341, 9.727, 13.497], [10.445, 10.142, 14.582], [8.787, 2.175, 16.702], [10.084, 0.79, 17.082], [9.207, 4.633, 13.307], [4.816, 9.586, 18.658], [7.719, 6.029, 15.118], [7.22, 8.736, 14.383], [1.218, 3.808, 12.042], [1.896, 0.854, 13.291], [5.062, 2.512, 18.341], [3.333, 6.413, 15.574], [5.768, 5.0, 16.967], [7.459, 0.984, 16.531], [7.433, 9.61, 18.778], [9.812, 0.793, 20.593], [10.913, 6.695, 14.626], [1.592, 6.118, 15.793], [6.331, 7.861, 16.813], [7.739, 7.72, 15.683], [2.814, 2.162, 16.143], [4.54, 8.944, 15.231]]}, "run_times": ["melt and quench of 2 cells with the learned potential PET-MAD, 64 runs (168 atoms): 2,217 to 6,016 s each on 4 vCPUs (AMD EPYC, Intel Xeon).", "r²SCAN relaxation, 128 runs (168 atoms): 144 to 1,282 s each on 16 vCPUs (AMD EPYC, Intel Xeon).", "HSE06 single point, 4 runs (168 atoms): 447 to 1,241 s each on 16 vCPUs (AMD EPYC, Intel Xeon)."]}